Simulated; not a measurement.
{"step": "HCO* → CO* + H*", "face": "RhAl(110)", "about": "Part of a network of reactions for the thermal atomic layer deposition of RhAl on itself. The slab was cut from the crystal at rev-vdW-DF2's lattice (a = 2.990 Å), and is 6.4 Å thick, with its lowest 50% of atoms held and Al and Rh outermost. In rev-vdW-DF2 it had the lowest surface energy of 8 endings of 5 low-index faces that aren't polar, each in its smallest cell, at chemical potentials midway between those of the film's equilibria with its two neighbouring solids. In rev-vdW-DF2's tests of this slab with Cl, CO and an adatom, a finer k-mesh than the energies' moved an energy of adsorption by up to 0.04 eV (2.3%), a wider cell (where the site was the same) by 0.009 eV (0.5%), and more held layers by 0.06 eV (3.7%), where the percentages are of those energies' mean size.", "method": "Plane-wave PAW DFT in our DFT code. rev-vdW-DF2 made the structures and vibrations, from starts that learned potentials proposed, and r²SCAN+rVV10, optB88-vdW and RPBE are single points on those structures. optB88-vdW is close kin to rev-vdW-DF2, so their agreement shows little, and RPBE has no dispersion, so it binds large fragments too weakly. A star marks what is adsorbed. Each fragment is alone in its cell on a clean face, where a film that grows is crowded and rough. Energies are electronic, with no zero-point energy unless they say so. The slab is Al32Rh32, with its lowest 32 atoms held, in a cell of 1.01 nm² by 22.5 Å, with a dipole correction. Its k-mesh is 2×2 shifted for structures and 3×3 for energies, which are extrapolated from a Gaussian smearing of 0.2 eV. Each energy had a search for lower electronic states. rev-vdW-DF2's also tested for a magnet, and the other methods have spin only where it found one. Wavenumbers are with the slab held still, so by the reduced mass the stretch of a bond to one of its atoms is too low, by up to about half where that atom is much the lighter. Reactants and products are each at their lowest found, and apart, from runs that aren't among those timed here. Atoms count as bonded within 1.22 times the sum of their covalent radii plus 0.1 Å, and hollows of different stacking aren't told apart.", "search": "The learned potential PET-MAD began 18 scans and 40 guesses with the bonds half made, and refined the lowest, which it also tried at 24 other places. Another learned potential climbed from 32 copies of the lowest tops. DFT tried 4 of the lowest paths, and a lower one may exist. Moves between sites and conformers are taken to be faster than the step. One calculator jumped between all these structures, which is the likely cause of any warning on its trajectory's energy.", "known_errors": ["Against 15 barriers of small molecules on Ru, Rh, Ir and NiAl, derived from measurements (three are those of functionals that match molecular beams, one of them RPBE), the mean absolute error was 0.41 eV (46% of the mean size) in rev-vdW-DF2, 0.50 (55%) in r²SCAN+rVV10, 0.35 (39%) in optB88-vdW and 0.16 (18%) in RPBE. On average rev-vdW-DF2 put the 7 from the gas 0.56 eV (77%) too low, the 5 splittings on the surface 0.29 eV (31%) too low and the 3 recombinations 0.28 eV (22%) too high. In rev-vdW-DF2, 29 differences between them of over 0.2 eV (0.87 on average) were 58% off, and 86% had the right sign. So rev-vdW-DF2 missed our pass mark (0.2 eV and 25%, with differences under 50% off and 85% right in sign). RPBE met it. Trends between faces are barely tested. No measured case had a halogen, a precursor or a large ligand, or was on Mo or a silicide.", "A random 162 steps were searched again on PET-MAD alone, about three times as hard and from another seed. In rev-vdW-DF2 its top was over 0.1 eV lower (about 14% of a typical barrier) in 24, and that much higher in 11. Only 10 of the lower ones were converged saddles that lead to the products, and those were at most 0.5 eV lower.", "As a test of the program alone, VASP made r²SCAN+rVV10 single points on the same structures for 1099 steps of smaller fragments without spin. Its barriers differed from our DFT code's by a mean 0.004 eV (0.6% of their mean size), and by at most 0.03."], "outcome": "The top is a saddle that was converged on DFT's forces, with a negative curvature along its mode. DFT relaxations from its two sides gave the structures before and after it. Those could stop at 0.05 eV/Å, so either may be a shelf and no true minimum.", "top_above_the_reactants_eV": {"rev-vdW-DF2": 0.66, "r²SCAN+rVV10": 0.68, "optB88-vdW": 0.76, "RPBE": 0.7, "range": "0.10 eV, 14% of their mean size (0.10 eV without RPBE)"}, "reaction_energy_eV": {"rev-vdW-DF2": -1.0, "r²SCAN+rVV10": -1.11, "optB88-vdW": -0.91, "RPBE": -1.11, "range": "0.20 eV, 19% of their mean size (0.20 eV without RPBE)", "signs": "agree"}, "rates": {"about": "By transition-state theory, at kT/h over the highest in free energy of the top and the two sides, with no tunnelling, diffusion or count of equivalent paths. Where two fragments meet, a constant is per site, and is to be multiplied by both coverages. The adsorbate's atoms vibrate harmonically on a rigid slab, with imaginary modes and those under 50 cm⁻¹ raised to that, which understates the entropy of what is loosely bound.", "°C": [200, 300, 400], "forward": {"rev-vdW-DF2_zero_point_change_to_the_top_eV": -0.14, "rev-vdW-DF2_prefactor_over_the_top_at_300_°C_per_s": "7.7e+12", "log10_rate_constant_per_s": {"rev-vdW-DF2": [7.3, 8.3, 9.0], "r²SCAN+rVV10": [7.1, 8.1, 8.9], "optB88-vdW": [6.2, 7.4, 8.3], "RPBE": [6.8, 8.0, 8.7], "range": [1.1, 0.9, 0.7], "range_without_RPBE": [1.1, 0.9, 0.7]}}, "backward": {"rev-vdW-DF2_zero_point_change_to_the_top_eV": -0.01, "rev-vdW-DF2_prefactor_over_the_top_at_300_°C_per_s": "1.2e+12", "log10_rate_constant_per_s": {"rev-vdW-DF2": [-5.5, -2.4, -0.3], "r²SCAN+rVV10": [-6.9, -3.6, -1.2], "optB88-vdW": [-5.7, -2.6, -0.4], "RPBE": [-7.1, -3.8, -1.4], "range": [1.6, 1.4, 1.1], "range_without_RPBE": [1.4, 1.2, 0.9]}}}, "in_rev-vdW-DF2": {"apart": {"HCO*": "C to 1 Al and 1 Rh; O to 1 Al", "CO*": "C to 1 Rh", "H*": "H to 1 Al and 2 Rh"}, "along_the_path": {"before": {"eV_against_the_top_on_the_structures_mesh": -0.72, "parting_C1–H2_Å": 1.11, "bonded": "C to 1 Al and 1 Rh; O to 1 Al"}, "top": {"eV_against_the_top_on_the_structures_mesh": 0.0, "parting_C1–H2_Å": 1.33, "bonded": "C to 1 Al and 2 Rh; H to 1 Rh; O to 1 Al"}, "after": {"eV_against_the_top_on_the_structures_mesh": -1.31, "parting_C1–H2_Å": 3.12, "bonded": "C to 2 Rh; H to 1 Al and 2 Rh"}}, "at_the_top": {"bonds_to_the_slab_Å": {"C1–Rh(s)": [2.02, 2.2], "C1–Al(s)": [2.29], "H2–Rh(s)": [1.76], "O3–Al(s)": [2.33]}, "own_bonds_Å": {"C1–H2": 1.33, "C1–O3": 1.23}, "bader_charge_e": -0.62, "bader_charges_e": {"C1": 0.52, "H2": -0.01, "O3": -1.13}, "work_function_eV": {"clean": 5.05, "with_it": 5.17}, "d_band_centre_of_the_bonded_atoms_when_clean_eV": -1.61, "largest_move_of_a_slab_atom_Å": 0.21, "wavenumbers_cm-1": "252i 144 247 279 342 536 954 1519 1537", "structure_Å": "C1 0.00 0.00 1.41; H2 -0.01 1.31 1.60; O3 0.77 -0.57 2.19; Al(s) 1.54 -0.99 0.04; Rh(s) 0.48 1.55 -0.08; Rh(s) -1.15 -0.74 -0.07"}}, "run_times": ["a search for a fragment's poses with the learned potential PET-MAD (67 atoms): 86 s on 16 vCPUs (AMD EPYC).", "a search for a step's saddles with the learned potential PET-MAD (67 atoms): 614 s on 16 vCPUs (AMD EPYC).", "rev-vdW-DF2 search for a saddle and its ends in our DFT code, with the learned potential PET-MAD choosing the steps, 2 runs (67 atoms): 478 to 3,041 s each on 16 vCPUs (AMD EPYC, Intel Xeon).", "rev-vdW-DF2 relaxation of a slab in our DFT code (64 atoms): 21 s on 16 vCPUs (AMD EPYC).", "rev-vdW-DF2 single point on a slab in our DFT code, with a search for lower electronic states, 3 runs (64 to 67 atoms): 12 to 190 s each on 16 vCPUs (AMD EPYC, Intel Xeon).", "r²SCAN+rVV10 single point on a slab in our DFT code, with a search for lower electronic states, 2 runs (64 to 67 atoms): 55 to 76 s each on 16 vCPUs (AMD EPYC).", "optB88-vdW single point on a slab in our DFT code, with a search for lower electronic states, 2 runs (64 to 67 atoms): 19 to 98 s each on 16 vCPUs (AMD EPYC, Intel Xeon).", "RPBE single point on a slab in our DFT code, with a search for lower electronic states, 2 runs (64 to 67 atoms): 16 to 25 s each on 16 vCPUs (AMD EPYC).", "searches for saddles and their ends with a learned potential, and not DFT (67 atoms): 24 s on one shared H100.", "rev-vdW-DF2 force constants of an adsorbate by finite differences in our DFT code (67 atoms): 466 s on 16 vCPUs (Intel Xeon)."]}